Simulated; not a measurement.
{"molecule": "ScBr", "what": "The cross section and rate for the ionisation of scandium monobromide by electrons, with its polarisability, in the gas", "formula": "BrSc", "about": "Each species is calculated as one molecule in vacuum, in its lowest form found. Molecules are chosen to fill series, and some have never been made.", "series": ["The ions of MBr, in the gas", "The ions of ScX, in the gas", "The ions of ScBrₙ, in the gas"], "method": {"structure": "The lowest form found of the neutral, a triplet, from starts that the learned potential OrbMol-v2 proposed. It was relaxed in ωB97X-D3(BJ), in PySCF.", "cross_section": "The binary-encounter-Bethe (BEB) model of Kim and Rudd (Phys. Rev. A 50, 3954), a formula with no fitted constant, on the binding and kinetic energies of Hartree–Fock orbitals from PySCF 2.15.1. Those are in def2-TZVP. The level with the largest share (94%) of the orbital that ωB97X-D3(BJ)'s ion lacks is moved to ωB97M-V's vertical ionisation energy, as is any that lies above that, and the others keep Hartree–Fock's energies, which are often too deep. The rates depend strongly on those levels, so they're rougher than the peak. It's the total over all the ions that a collision gives, but leaves out excitation followed by autoionisation. Orbitals of like energies are listed together. Atoms beyond Ne have that basis uncontracted, and SBKJC core potentials, after Huo and Kim (Chem. Phys. Lett. 319, 576). Ionisation from those cores is left out.", "on_G₀W₀'s_levels": "The same sum, on ωB97X-D3(BJ)'s orbitals in that basis, with their binding energies from PySCF's G₀W₀ (density-fitted, by analytic continuation), and with no level moved. Each estimates a band of the photoelectron spectrum, without spin–orbit coupling, though beyond about 20 eV a real band often breaks up into satellites. Levels that DFT puts deeper than 40 eV only keep DFT's energies, and are marked so. A level's make-up is Löwdin's, in the free atoms' orbitals. Each spin has levels of its own, which only roughly stand for the ion's multiplets.", "dipole_and_polarisability": "ωB97M-V without its VV10 term, in PySCF, with all electrons in x2c-TZVPPall and diffuse functions. The polarisability is the electronic part alone, from the dipole in small static fields."}, "checks_against_measurements": ["On 1 measured peak cross section of a transition metal's compound, BEB on Hartree–Fock's levels is off by 0.30 Å² (2.0%), but that is too few to judge. BEB on G₀W₀'s levels is off by 9.7%.", "The rates, and the cross sections away from the peak, aren't checked.", "On 23 measured first photoelectron bands of transition metals' compounds (mostly closed shells), G₀W₀ is off by a mean of 0.25 eV (2.6%) and at most 0.7 eV, which passes the limit of 5% that was set beforehand. Their deeper levels aren't checked.", "On 16 measured polarisabilities (of hydrides, halides, three metallocenes and OsO4), ωB97M-V is off by a mean of 0.31 Å³ (3.6%), which passes the limit of 6% that was set beforehand, as do its trends. It had no case like this one, so this counts as unchecked."], "doubts": ["Some of these results are doubtful; see the notes after them."], "vertical_ionisation_energy_eV": {"ωB97M-V": 6.42, "PBE0-D3(BJ)": 6.55, "r²SCAN-D4": 6.58, "B2GP-PLYP-D3(BJ)": 6.5, "CCSD(T)": 6.54}, "Hartree–Fock_orbitals_[binding_eV,kinetic_eV,electrons]": [[6.5, 8.9, 1, "moved to the ionisation energy"], [9.5, 79.4, 1], [10.6, 17.0, 4], [11.5, 19.8, 2], [26.5, 13.9, 2], [41.5, 56.5, 2], [43.1, 56.1, 2], [44.4, 56.1, 2], [69.7, 32.1, 1], [71.4, 32.1, 1]], "BEB_cross_section_Å²": {"8 eV": 0.6, "10 eV": 1.28, "12 eV": 2.35, "15 eV": 4.22, "20 eV": 6.35, "30 eV": 8.33, "50 eV": 9.18, "70 eV": 8.94, "100 eV": 8.2, "200 eV": 6.06, "500 eV": 3.41, "1000 eV": 2.03}, "its_peak": {"eV": 52, "Å²": 9.18}, "BEB_rate_coefficient_for_Maxwellian_electrons_m³_per_s": {"kT = 2 eV": {"value": 1.6e-15, "with_the_methods'_highest_and_lowest_ionisation_energies": [1.5e-15, 1.6e-15]}, "kT = 3 eV": {"value": 7.2e-15, "with_the_methods'_highest_and_lowest_ionisation_energies": [6.8e-15, 7.2e-15]}, "kT = 5 eV": {"value": 2.9e-14, "with_the_methods'_highest_and_lowest_ionisation_energies": [2.8e-14, 2.9e-14]}, "kT = 10 eV": {"value": 9.9e-14, "with_the_methods'_highest_and_lowest_ionisation_energies": [9.7e-14, 9.9e-14]}}, "on_G₀W₀'s_levels": {"G₀W₀_levels_[binding_eV,kinetic_eV,electrons,make-up]": [[6.7, 14.0, 1, "81% Sc 4s"], [7.0, 78.7, 1, "83% Sc 3d"], [10.2, 17.6, 4, "92% Br 4p"], [11.0, 20.9, 2, "89% Br 4p"], [22.6, 14.2, 2, "92% Br 4s"], [37.6, 56.2, 2, "100% Sc 3p"], [39.0, 55.9, 4, "100% Sc 3p"], [61.0, 31.9, 2, "100% Sc 3s", "DFT's"]], "BEB_cross_section_Å²": {"8 eV": 0.452, "10 eV": 1.13, "12 eV": 2.46, "15 eV": 4.42, "20 eV": 6.63, "30 eV": 8.83, "50 eV": 9.88, "70 eV": 9.69, "100 eV": 8.92, "200 eV": 6.63, "500 eV": 3.73, "1000 eV": 2.23}, "its_peak": {"eV": 54, "Å²": 9.89}, "BEB_rate_coefficient_for_Maxwellian_electrons_m³_per_s": {"kT = 2 eV": 1.5e-15, "kT = 3 eV": 7.1e-15, "kT = 5 eV": 2.9e-14, "kT = 10 eV": 1e-13}, "agreement": "Its first level, at 6.68 eV, is 4% above ωB97M-V's vertical ionisation energy. Its peak is 8% above that on Hartree–Fock's levels, and its rate at kT = 3 eV is 2% below theirs."}, "in_ωB97M-V": {"dipole_moment_D": 4.0, "mean_polarisability_Å³": 18.6}, "atoms_in_ωB97X-D3(BJ)_Å": "Sc 0.000 0.000 0.000; Br -2.134 0.475 1.147", "notes_on_the_results": {"doubts": ["The methods disagree on the spin of ScBr: the singlet is lower in ωB97M-V, by up to 0.06 eV. The relaxed ScBr is taken as the triplet in every method."]}, "run_times": ["ωB97X-D3(BJ) relaxations of a neutral species, with its vibrations, and its single points in four functionals and with spin–orbit coupling, and its ions at that structure, its Hartree–Fock orbitals and its dipole in small fields, in PySCF (2 atoms): 400 s on 4 vCPUs (AMD EPYC).", "ωB97X-D3(BJ) single points of a neutral and its cation, with the neutral's Hartree–Fock orbitals and G0W0 levels, in PySCF (2 atoms): 39 s on 4 vCPUs (AMD EPYC)."]}